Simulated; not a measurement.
{"material": "amorphous SiO₂/largely crystalline HfO₂ with an oxide layer of 75% Sc and 25% P", "family": "dipole layers between amorphous silica and largely crystalline hafnia", "design": {"dopant": "P", "codopant": "Sc", "share": 75}, "added_cations_1e14_per_cm2": {"P": 1.81, "Sc": 5.44}, "method": "Learned potentials made this structure. NEP89 quenched the two films, and PET-MAD relaxed them, and then, with every mass set to 25 u, melted the middle of the stack at 5000 K, held it at 3200 K for 4.5 ps, cooled it to 1400 K in 9 ps and then to 100 K, and relaxed it. r²SCAN at 500 eV (PAW, Γ point, dipole correction) then relaxed it for up to 12 steps, towards 0.12 eV/Å. Atoms tagged 0 stayed where the potentials put them, and those tagged 2 moved as one body. The undoped stacks' and crystalline oxides' values were calculated beforehand in the DFT code, with the same PAW files. A threshold shift is the vacuum step of a blank, which is the same stack with a layer of HfO₂, less this stack's. In trials with P alone, no chain of bonds joined the silica to the hafnia in 3 of 16 cells. The shift of such a cell is that of two separate faces with the oxide between them, and not of a bonded gate stack.", "check_against_measurements": "This method missed its check: for six elements, differences between mean shifts were 0.32 V off, where 0.25 was allowed and predicting no change gives 0.44. That supports a large change's direction, and not its size. The other quantities are unchecked. No measured shift was compared for P. Measured with Sc alone, in other stacks: −0.05 V for a whole film of its oxide, with fixed charge taken out (Adachi et al., ECS Transactions 11(4), 157, 2007).", "limits": "There is no silicon channel, gate metal or fixed charge, and the layer was put at the interface by hand. The potentials have no explicit long-range electrostatics. PET-MAD's energies favour large dipoles more than r²SCAN's do, so it probably exaggerates differences between layers. The slab's free faces can set its gap. The melt's height is fixed by an assumed volume for each oxide, which the added thickness mostly repeats.", "note": "This is one small glass. Its step scatters from glass to glass by 0.6 to 1.2 V, depending on the layer, so only the mean of many is a prediction. A state's shares are as the DFT code divides it among the atoms, and another division would give other shares.", "zero_of_the_shifts": "The blank only adds HfO₂ to HfO₂, which should shift nothing, yet its vacuum step lies 0.26 ± 0.05 V from that of the stack with no layer, for an unknown cause. So the zero of these shifts is unsure by about that much, and those from the blank were mostly more negative than the measured ones. This layer's mean shift is negative from the blank and positive from the stack with no layer, so the calculation doesn't show which way it moves a threshold.", "threshold_shift_of_all_cells_V": {"mean": -0.219, "standard_error": 0.077, "cells": 128, "mean_from_the_stack_with_no_layer": 0.046}, "r2SCAN": {"vacuum_step_hafnia_less_silica_eV": -0.007, "slab_gap_eV": 2.021, "highest_filled_state_shares": {"O": 0.94, "Si": 0.01, "Hf": 0.01, "P": 0.0, "Sc": 0.03}, "lowest_empty_state_shares": {"O": 0.44, "Si": 0.56, "Hf": 0.0, "P": 0.0, "Sc": 0.0}, "threshold_shift_V": -1.486, "largest_force_left_eV_per_angstrom": 0.096, "dopants": {"P": {"effective_coordination_number": 3.98, "oxygen_bond_angstrom": 1.543, "share_of_its_oxygens_on_Si": 0.12, "share_of_its_oxygens_on_Hf": 0.5}, "Sc": {"effective_coordination_number": 4.34, "oxygen_bond_angstrom": 2.048, "share_of_its_oxygens_on_Si": 0.36, "share_of_its_oxygens_on_Hf": 0.56}}, "Si_O_Si_bridges": 42, "oxygens_on_one_Si": 11, "O_O_bonds": 0}, "HSE06_on_that_structure": {"vacuum_step_hafnia_less_silica_eV": -0.08, "slab_gap_eV": 3.018}, "structure_from_the_learned_potentials": {"cell_angstrom": [10.5, 10.5, 29.0], "elements": "O Si Si O O Si Si O O Si O O Si O O O O O Si O O O O O O O O O Si O O Si O O O Si Si O O O Si O O O Si O O Si O O Si Si Si O Si O O O O Si O O Si Si Si O Si Si O O O O Hf Hf O Hf Hf O O O Hf Hf O O O O O O O O O O Hf O O O Hf Hf Hf O O O O O O Hf O Hf O O O O O O O O O Hf Hf Hf O O O Hf O O O Hf O O Hf Hf Hf O O Hf O O Hf O O Hf O Hf O O O O O O P O O Sc Sc O O Sc O Sc O P Sc O O Sc", "tags": "1000101111101001001100001010101011101111000010000101110001101010001001101211121122121222121222211212211122211212112222212111111212112122221111221111111111111111111111", "positions_angstrom": [[8.222, 10.16, 12.026], [2.773, 7.508, 6.002], [5.548, 6.995, 6.806], [3.584, 1.217, 7.747], [2.243, 2.209, 9.759], [3.217, 6.475, 8.512], [10.052, 5.392, 10.536], [5.454, 1.912, 14.749], [3.593, 0.045, 10.276], [4.039, 0.274, 11.842], [8.328, 2.484, 9.176], [2.497, 7.604, 7.602], [5.028, 0.662, 15.711], [8.548, 8.969, 5.844], [0.393, 4.509, 6.581], [10.14, 8.933, 12.927], [6.854, 7.806, 7.318], [10.115, 5.268, 8.944], [3.558, 1.409, 9.349], [3.295, 9.696, 12.822], [9.142, 8.653, 8.414], [6.147, 5.694, 6.044], [2.276, 0.732, 5.615], [8.913, 0.657, 7.381], [1.113, 5.15, 10.887], [10.33, 0.14, 5.237], [6.349, 0.301, 16.535], [8.212, 4.478, 7.288], [8.997, 10.024, 13.468], [4.796, 1.503, 5.465], [9.052, 4.245, 11.107], [2.027, 4.667, 6.534], [2.95, 6.888, 10.04], [0.856, 2.875, 12.408], [5.011, 2.136, 9.663], [0.05, 9.358, 8.835], [5.208, 3.758, 9.485], [3.811, 1.859, 12.238], [5.668, 0.073, 11.859], [1.537, 7.502, 12.035], [6.69, 4.342, 6.745], [7.545, 0.778, 5.121], [4.416, 7.71, 5.85], [2.776, 3.269, 6.125], [7.106, 0.491, 11.279], [5.593, 3.934, 7.887], [2.401, 5.958, 5.566], [9.656, 5.201, 7.396], [9.346, 6.672, 6.785], [9.641, 0.915, 13.907], [8.824, 0.057, 5.849], [2.285, 6.233, 11.355], [0.119, 8.135, 11.66], [0.438, 9.207, 10.328], [1.202, 10.078, 5.942], [2.55, 5.073, 8.023], [4.798, 6.534, 8.166], [9.702, 6.917, 11.045], [3.975, 4.415, 10.219], [6.364, 1.635, 5.878], [6.589, 4.201, 10.27], [6.475, 1.238, 7.46], [7.869, 3.277, 10.538], [3.366, 1.736, 6.232], [7.773, 1.135, 8.443], [0.888, 9.844, 7.532], [3.332, 8.916, 14.29], [8.456, 7.984, 7.11], [6.737, 3.186, 5.633], [3.511, 7.326, 14.277], [7.381, 0.172, 9.682], [1.851, 8.677, 5.349], [4.479, 3.266, 19.782], [4.658, 2.178, 23.453], [3.899, 1.411, 16.684], [8.373, 3.402, 19.754], [8.235, 8.238, 19.626], [2.907, 1.029, 23.878], [10.098, 2.104, 16.997], [8.308, 9.693, 18.108], [2.905, 10.095, 22.35], [6.41, 10.094, 22.348], [3.232, 5.165, 16.405], [4.658, 3.431, 21.872], [4.705, 6.687, 18.284], [6.41, 8.721, 23.818], [9.908, 8.72, 23.83], [8.169, 8.683, 21.867], [2.912, 9.948, 20.25], [2.906, 6.282, 23.879], [4.455, 9.803, 15.057], [4.658, 0.706, 22.063], [9.905, 4.84, 22.354], [8.157, 5.959, 22.059], [6.409, 1.029, 23.876], [1.193, 10.313, 18.294], [6.468, 5.667, 18.341], [4.657, 7.428, 23.45], [1.125, 8.644, 19.673], [1.15, 8.682, 21.867], [8.16, 3.433, 21.87], [9.904, 4.642, 20.321], [6.531, 7.039, 19.976], [5.012, 1.436, 19.287], [1.157, 0.71, 22.061], [2.904, 4.842, 22.357], [4.656, 5.956, 22.064], [1.115, 3.625, 19.774], [7.851, 1.642, 18.921], [6.409, 3.47, 23.825], [2.929, 4.669, 20.157], [8.16, 0.709, 22.058], [10.048, 7.46, 19.531], [0.841, 4.068, 15.105], [1.156, 3.431, 21.874], [2.903, 8.722, 23.818], [6.407, 6.281, 23.877], [8.16, 2.176, 23.452], [6.407, 4.842, 22.354], [10.092, 3.998, 16.733], [4.659, 8.681, 21.867], [2.757, 7.408, 19.791], [7.642, 7.215, 17.753], [6.458, 0.244, 18.496], [7.916, 6.371, 14.978], [9.891, 9.939, 20.205], [6.46, 4.317, 20.111], [8.159, 7.428, 23.45], [1.003, 4.669, 18.055], [9.903, 3.468, 23.828], [9.782, 0.66, 18.45], [3.153, 0.493, 18.513], [1.154, 7.429, 23.451], [4.951, 4.079, 18.089], [9.904, 6.277, 23.879], [9.908, 10.09, 22.352], [9.907, 1.025, 23.879], [1.155, 5.957, 22.063], [4.705, 8.16, 19.75], [8.373, 4.449, 18.046], [6.47, 9.608, 20.184], [2.542, 5.492, 14.579], [2.907, 3.471, 23.829], [1.157, 2.175, 23.456], [4.625, 9.543, 18.276], [10.18, 2.199, 19.699], [8.635, 3.986, 15.156], [10.214, 8.627, 16.286], [8.056, 9.329, 14.547], [7.369, 2.114, 11.595], [7.391, 4.935, 14.949], [6.729, 4.469, 13.647], [1.002, 6.758, 15.258], [10.239, 2.775, 13.872], [2.788, 6.019, 18.213], [3.92, 3.956, 14.305], [1.766, 7.756, 17.427], [8.276, 8.12, 16.038], [2.936, 5.328, 12.486], [4.518, 3.566, 16.182], [1.94, 9.12, 15.237], [1.099, 8.06, 16.053], [2.416, 3.3, 11.375], [2.628, 2.298, 19.258], [6.358, 4.77, 16.115], [5.246, 3.074, 13.211]]}, "structure_after_r2SCAN": {"cell_angstrom": [10.5, 10.5, 29.0], "elements": "O Si Si O O Si Si O O Si O O Si O O O O O Si O O O O O O O O O Si O O Si O O O Si Si O O O Si O O O Si O O Si O O Si Si Si O Si O O O O Si O O Si Si Si O Si Si O O O O Hf Hf O Hf Hf O O O Hf Hf O O O O O O O O O O Hf O O O Hf Hf Hf O O O O O O Hf O Hf O O O O O O O O O Hf Hf Hf O O O Hf O O O Hf O O Hf Hf Hf O O Hf O O Hf O O Hf O Hf O O O O O O P O O Sc Sc O O Sc O Sc O P Sc O O Sc", "tags": "1000101111101001001100001010101011101111000010000101110001101010001001101211121122121222121222211212211122211212112222212111111212112122221111221111111111111111111111", "positions_angstrom": [[8.401, 10.182, 12.126], [2.773, 7.508, 6.002], [5.548, 6.995, 6.806], [3.584, 1.217, 7.747], [2.358, 2.269, 9.823], [3.217, 6.475, 8.512], [10.172, 5.358, 10.54], [6.114, 2.022, 14.56], [3.718, 0.109, 10.325], [4.283, 0.377, 11.85], [8.34, 2.503, 9.118], [2.497, 7.604, 7.602], [5.791, 0.787, 15.575], [8.548, 8.969, 5.844], [0.393, 4.509, 6.581], [10.338, 8.902, 12.922], [6.854, 7.806, 7.318], [10.115, 5.268, 8.944], [3.627, 1.439, 9.361], [3.597, 9.847, 12.9], [9.142, 8.653, 8.414], [6.147, 5.694, 6.044], [2.276, 0.732, 5.615], [8.913, 0.657, 7.381], [1.223, 5.095, 10.905], [10.33, 0.14, 5.237], [7.144, 0.562, 16.39], [8.212, 4.478, 7.288], [9.238, 9.982, 13.526], [4.796, 1.503, 5.465], [9.183, 4.193, 11.063], [2.027, 4.667, 6.534], [2.961, 6.894, 10.027], [1.203, 2.741, 12.586], [5.097, 2.154, 9.625], [0.05, 9.358, 8.835], [5.273, 3.774, 9.495], [4.191, 1.97, 12.238], [5.871, 0.016, 11.803], [1.676, 7.46, 12.06], [6.69, 4.342, 6.745], [7.545, 0.778, 5.121], [4.416, 7.71, 5.85], [2.776, 3.269, 6.125], [7.307, 0.462, 11.308], [5.593, 3.934, 7.887], [2.401, 5.958, 5.566], [9.656, 5.201, 7.396], [9.346, 6.672, 6.785], [9.931, 0.83, 13.97], [8.824, 0.057, 5.849], [2.392, 6.191, 11.362], [0.271, 8.092, 11.657], [0.494, 9.162, 10.307], [1.202, 10.078, 5.942], [2.55, 5.073, 8.023], [4.798, 6.534, 8.166], [9.835, 6.882, 11.053], [4.065, 4.483, 10.19], [6.364, 1.635, 5.878], [6.658, 4.172, 10.324], [6.475, 1.238, 7.46], [7.982, 3.272, 10.511], [3.366, 1.736, 6.232], [7.773, 1.135, 8.443], [0.888, 9.844, 7.532], [4.005, 9.042, 14.28], [8.456, 7.984, 7.11], [6.737, 3.186, 5.633], [4.145, 7.457, 14.14], [7.549, 0.154, 9.704], [1.851, 8.677, 5.349], [5.486, 3.266, 19.682], [5.681, 2.156, 23.338], [4.675, 1.5, 16.578], [9.378, 3.366, 19.637], [9.217, 8.267, 19.536], [3.93, 1.008, 23.763], [11.07, 2.082, 16.641], [9.212, 9.684, 17.968], [3.928, 10.074, 22.235], [7.434, 10.072, 22.234], [4.093, 5.307, 16.303], [5.681, 3.409, 21.757], [5.722, 6.786, 18.152], [7.433, 8.699, 23.704], [10.931, 8.698, 23.715], [9.192, 8.661, 21.752], [3.963, 9.908, 20.127], [3.929, 6.26, 23.764], [5.231, 9.925, 14.89], [5.681, 0.684, 21.948], [10.928, 4.818, 22.24], [9.18, 5.937, 21.944], [7.432, 1.007, 23.762], [2.205, 10.359, 18.2], [7.422, 5.686, 18.273], [5.68, 7.407, 23.335], [2.123, 8.634, 19.557], [2.173, 8.661, 21.752], [9.183, 3.411, 21.755], [10.912, 4.59, 20.212], [7.527, 7.044, 19.887], [6.038, 1.48, 19.121], [2.18, 0.688, 21.946], [3.928, 4.82, 22.242], [5.68, 5.934, 21.949], [2.134, 3.601, 19.683], [8.875, 1.633, 18.742], [7.432, 3.449, 23.71], [3.932, 4.681, 20.067], [9.183, 0.688, 21.943], [11.022, 7.471, 19.497], [1.651, 4.232, 15.072], [2.18, 3.409, 21.759], [3.927, 8.7, 23.703], [7.431, 6.259, 23.762], [9.183, 2.154, 23.337], [7.431, 4.821, 22.239], [11.046, 4.038, 16.732], [5.682, 8.659, 21.752], [3.774, 7.403, 19.711], [8.667, 7.163, 17.665], [7.446, 0.265, 18.306], [8.869, 6.256, 14.854], [10.872, 9.97, 20.034], [7.453, 4.288, 19.967], [9.182, 7.407, 23.335], [2.036, 4.621, 17.965], [10.926, 3.446, 23.713], [10.763, 0.612, 18.213], [4.146, 0.528, 18.415], [2.177, 7.408, 23.336], [5.742, 4.216, 18.003], [10.928, 6.255, 23.764], [10.931, 10.069, 22.237], [10.931, 1.004, 23.764], [2.178, 5.935, 21.948], [5.69, 8.231, 19.635], [9.344, 4.454, 17.961], [7.458, 9.64, 20.056], [3.215, 5.612, 14.552], [3.931, 3.449, 23.714], [2.18, 2.154, 23.341], [5.618, 9.582, 18.124], [11.201, 2.226, 19.356], [9.462, 3.867, 15.142], [11.06, 8.826, 16.385], [8.45, 9.204, 14.669], [7.508, 2.101, 11.568], [8.272, 4.847, 14.865], [7.55, 4.393, 13.596], [1.716, 6.911, 15.323], [10.908, 2.49, 14.244], [3.866, 5.97, 18.212], [4.717, 4.215, 14.157], [2.601, 7.777, 17.484], [9.22, 7.982, 15.951], [3.116, 5.317, 12.467], [5.355, 3.74, 16.044], [2.775, 9.242, 15.396], [1.916, 8.175, 16.154], [2.653, 3.293, 11.503], [3.65, 2.268, 19.282], [7.245, 4.78, 16.052], [5.889, 3.184, 13.049]]}, "run_times": ["melt and quench of 2 cells with the learned potential PET-MAD, 64 runs (166 atoms): 2,189 to 5,757 s each on 4 vCPUs (AMD EPYC, Intel Xeon).", "r²SCAN relaxation, 128 runs (166 atoms): 149 to 872 s each on 16 vCPUs (AMD EPYC, Intel Xeon).", "HSE06 single point, 4 runs (166 atoms): 520 to 951 s each on 16 vCPUs (AMD EPYC, Intel Xeon)."]}